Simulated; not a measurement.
{"formula": "LuBi2O4Cl", "space_group": "P4/mmm", "property": "dielectric response", "method": {"name": "r²SCAN perturbation theory, at 0 K", "program": "dft", "known_error": "In our tests of r²SCAN on salts of Pb or Bi, without spin–orbit coupling, the static permittivity was typically 17% from the measured one and up to 68% (12 crystals), and no electronic permittivity under 10 was compared with a measurement."}, "notes": ["The indices and the reflectance, at normal incidence, hold well below the gap and above the vibrations, and the polarisability is by Clausius and Mossotti's relation. A single permittivity is a mean over directions, and the single index and the reflectance follow from the mean electronic permittivity. The principal indices are listed lowest first, and the birefringence is their spread.", "Tensors have x along a and y in the plane of a and b, and a Born tensor is that of the atom at its site's listed position, with a row for each direction of the field.", "The listed frequencies are harmonic, at Γ and transverse, with each degenerate set given once. Stability away from Γ wasn't calculated.", "The remaining notes are on the crystal's structure and ground state.", "The gap in r²SCAN is typically 20 to 30% too narrow, by our tests.", "With spin–orbit coupling a gap in r²SCAN is usually too narrow, so it needn't be nearer the real one than the gap without."], "caution": "Some of these results are doubtful; see the notes after them.", "values": {"static_permittivity": 23.2, "electronic_permittivity": 5.1, "ionic_permittivity": 18.1, "refractive_index": 2.26, "principal_refractive_indices": [2.171, 2.3, 2.3], "birefringence": 0.129, "reflectance_below_the_gap": 0.149, "electronic_polarisability_Å3_per_formula_unit": 18.1, "static_permittivity_tensor": [[26.3, 0, 0], [0, 26.3, 0], [0, 0, 17.0]], "electronic_permittivity_tensor": [[5.29, 0, 0], [0, 5.29, 0], [0, 0, 4.71]], "born_charges_e": [{"site": "Lu", "mean": 4.06, "tensor": [[3.67, 0, 0], [0, 3.67, 0], [0, 0, 4.85]]}, {"site": "Bi", "mean": 4.19, "tensor": [[4.92, 0, 0], [0, 4.92, 0], [0, 0, 2.73]]}, {"site": "O", "mean": -2.64, "tensor": [[-3.7, 0, 0], [0, -2.12, 0], [0, 0, -2.1]]}, {"site": "Cl", "mean": -1.88, "tensor": [[-1.87, 0, 0], [0, -1.87, 0], [0, 0, -1.89]]}], "infrared_active_frequencies_cm-1": [99, 105, 105, 195, 272, 430, 481], "permittivity_that_each_adds": [6.24, 0.57, 3.34, 0.0, 6.79, 0.75, 0.43], "other_optical_frequencies_cm-1": [58, 129, 280, 312, 448, 479, 559], "highest_polar_longitudinal_frequency_cm-1": 560}, "structure": {"cell": {"a": 3.83, "c": 8.951}, "sites": [["Lu", "1a", 0, 0, 0], ["Bi", "2h", 0.5, 0.5, 0.2757], ["O", "4i", 0, 0.5, 0.1503], ["Cl", "1b", 0, 0, 0.5]], "relaxed_in": "r²SCAN", "starting_structure": "a measured one from the Crystallography Open Database"}, "ground_state": {"method": "r²SCAN", "program": "dft", "energy_above_hull_meV_per_atom": 0, "magnetic_order": "none"}, "notes_on_the_results": {"notes": ["The k-mesh may be coarse for the vibrations. It wasn't refined further, since a small error in their forces would change the static permittivity by under 4%.", "Of the 18.1 that the ions add to the mean permittivity, 6.79 comes from the vibration at 272 cm⁻¹ (kinetic energy 90% O), 6.24 from that at 99 cm⁻¹ (70% Cl and 21% Bi) and 3.34 from that at 105 cm⁻¹ (84% Cl and 15% Lu). The polar vibrations' mean frequency, weighted by what each adds and taken over inverse squares, is 129 cm⁻¹.", "The lowest optical vibration's kinetic energy is 95% Bi, and the highest one's 96% O.", "The structure's symmetry forbids piezoelectricity."]}, "run_times": {"this_property": ["r²SCAN DFPT Γ-point phonons, permittivity and Born charges with their ground state (8 atoms, 100 k-points, further k-points of its own for the field's response): 73 s on 4 vCPUs (Intel Xeon 6975P-C)."]}}